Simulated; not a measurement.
{"series": "Responses to fields and strains: Wurtzites with 3 Zr on cation sites and 1 cation vacancy, in a cell of 48 formula units, stress-free", "what_changes": "the host", "about": "These values are gathered from the members' own records, and the series may have further members that aren't given here. A pair of members is compared in the methods that have both. The methods disagree on it if two put it in opposite orders, each by more than any stated margin, and it's otherwise too close to tell if one is within that margin. Signs are counted likewise. A percentage is null where the mean size is within the margin. Agreement between methods doesn't show that they're right.", "quantities": [{"quantity": "the wurtzite phase's static permittivity along c", "methods_and_checks": [{"for": ["AlN", "Al0.75Sc0.25N"], "about": "DFT, for one domain at 0 K, from structures that the learned potential PET-MAD proposed. Each functional has its own relaxations. Against measurements, the static permittivity of stress-free cells in r²SCAN+rVV10 had errors of −35 to +15% (9 values) in AlN and its alloys."}, {"for": ["GaN"], "about": "DFT, for one domain at 0 K, from structures that the learned potential PET-MAD proposed. Each functional has its own relaxations. Against measurements, the static permittivity of stress-free cells in r²SCAN+rVV10 had errors of +0 to +1% (2 values) in GaN."}], "members": [{"member": "AlN", "r²SCAN+rVV10": 11.66, "r²SCAN": 11.71, "PBEsol": 12.58, "LDA": 12.25, "HSE06": 11.67}, {"member": "GaN", "r²SCAN+rVV10": 11.58, "r²SCAN": 11.65, "PBEsol": 12.28, "LDA": 11.81, "HSE06": 11.24}, {"member": "Al0.75Sc0.25N", "r²SCAN+rVV10": 15.1, "r²SCAN": 15.19, "PBEsol": 16.32, "LDA": 15.94, "HSE06": 15.01}], "agreement": {"margin": 0.05, "all methods": {"on_each_member's_sign": {"agree": 3, "disagree": 0}, "on_each_pair's_order": {"agree": 3, "disagree": 0}}, "r²SCAN against r²SCAN+rVV10": {"on_each_member's_sign": {"agree": 3, "disagree": 0}, "on_each_pair's_order": {"agree": 3, "disagree": 0}, "mean_difference": 0.07, "mean_absolute_difference_as_percent_of_the_mean_size": 0.5, "mean_absolute_difference_in_changes_between_members_as_percent_of_their_mean_size": 1.1}, "PBEsol against r²SCAN+rVV10": {"on_each_member's_sign": {"agree": 3, "disagree": 0}, "on_each_pair's_order": {"agree": 3, "disagree": 0}, "mean_difference": 0.947, "mean_absolute_difference_as_percent_of_the_mean_size": 7.4, "mean_absolute_difference_in_changes_between_members_as_percent_of_their_mean_size": 14.8}, "LDA against r²SCAN+rVV10": {"on_each_member's_sign": {"agree": 3, "disagree": 0}, "on_each_pair's_order": {"agree": 3, "disagree": 0}, "mean_difference": 0.553, "mean_absolute_difference_as_percent_of_the_mean_size": 4.3, "mean_absolute_difference_in_changes_between_members_as_percent_of_their_mean_size": 17.3}, "HSE06 against r²SCAN+rVV10": {"on_each_member's_sign": {"agree": 3, "disagree": 0}, "on_each_pair's_order": {"agree": 3, "disagree": 0}, "mean_difference": -0.14, "mean_absolute_difference_as_percent_of_the_mean_size": 1.1, "mean_absolute_difference_in_changes_between_members_as_percent_of_their_mean_size": 9.9}}}, {"quantity": "the wurtzite phase's e33, in C/m²", "methods_and_checks": [{"for": ["AlN", "Al0.75Sc0.25N"], "about": "DFT, for one domain at 0 K, from structures that the learned potential PET-MAD proposed. Each functional has its own relaxations. Against measurements, the constants e of stress-free cells in r²SCAN+rVV10 had errors of −13 to +24% (14 values) in AlN and its alloys."}, {"for": ["GaN"], "about": "DFT, for one domain at 0 K, from structures that the learned potential PET-MAD proposed. Each functional has its own relaxations. This quantity wasn't checked against measurements in GaN."}], "members": [{"member": "AlN", "r²SCAN+rVV10": 2.09, "r²SCAN": 2.06, "PBEsol": 2.2, "LDA": 2.24, "HSE06": 2.13}, {"member": "GaN", "r²SCAN+rVV10": 0.94, "r²SCAN": 0.86, "PBEsol": 0.9, "LDA": 0.97, "HSE06": 0.9}, {"member": "Al0.75Sc0.25N", "r²SCAN+rVV10": 2.69, "r²SCAN": 2.65, "PBEsol": 2.91, "LDA": 3.0, "HSE06": 2.75}], "agreement": {"margin": 0.015, "all methods": {"on_each_member's_sign": {"agree": 3, "disagree": 0}, "on_each_pair's_order": {"agree": 3, "disagree": 0}}, "r²SCAN against r²SCAN+rVV10": {"on_each_member's_sign": {"agree": 3, "disagree": 0}, "on_each_pair's_order": {"agree": 3, "disagree": 0}, "mean_difference": -0.05, "mean_absolute_difference_as_percent_of_the_mean_size": 2.6, "mean_absolute_difference_in_changes_between_members_as_percent_of_their_mean_size": 2.9}, "PBEsol against r²SCAN+rVV10": {"on_each_member's_sign": {"agree": 3, "disagree": 0}, "on_each_pair's_order": {"agree": 3, "disagree": 0}, "mean_difference": 0.0967, "mean_absolute_difference_as_percent_of_the_mean_size": 6.5, "mean_absolute_difference_in_changes_between_members_as_percent_of_their_mean_size": 14.9}, "LDA against r²SCAN+rVV10": {"on_each_member's_sign": {"agree": 3, "disagree": 0}, "on_each_pair's_order": {"agree": 3, "disagree": 0}, "mean_difference": 0.163, "mean_absolute_difference_as_percent_of_the_mean_size": 8.6, "mean_absolute_difference_in_changes_between_members_as_percent_of_their_mean_size": 16.0}, "HSE06 against r²SCAN+rVV10": {"on_each_member's_sign": {"agree": 3, "disagree": 0}, "on_each_pair's_order": {"agree": 3, "disagree": 0}, "mean_difference": 0.02, "mean_absolute_difference_as_percent_of_the_mean_size": 2.4, "mean_absolute_difference_in_changes_between_members_as_percent_of_their_mean_size": 5.7}}}, {"quantity": "the wurtzite phase's d33 with its plane clamped, in pm/V", "methods_and_checks": [{"for": ["AlN", "Al0.75Sc0.25N"], "about": "DFT, for one domain at 0 K, from structures that the learned potential PET-MAD proposed. Each functional has its own relaxations. Against measurements, the constants d of stress-free cells in r²SCAN+rVV10 had errors of −22 to +28% (9 values) in AlN and its alloys."}, {"for": ["GaN"], "about": "DFT, for one domain at 0 K, from structures that the learned potential PET-MAD proposed. Each functional has its own relaxations. This quantity wasn't checked against measurements in GaN."}], "members": [{"member": "AlN", "r²SCAN+rVV10": 6.53, "r²SCAN": 6.47, "PBEsol": 7.58, "LDA": 7.36, "HSE06": 6.79}, {"member": "GaN", "r²SCAN+rVV10": 2.7, "r²SCAN": 2.5, "PBEsol": 2.74, "LDA": 2.77, "HSE06": 2.6}, {"member": "Al0.75Sc0.25N", "r²SCAN+rVV10": 12.25, "r²SCAN": 12.06, "PBEsol": 15.07, "LDA": 14.96, "HSE06": 12.81}], "agreement": {"margin": 0.05, "all methods": {"on_each_member's_sign": {"agree": 3, "disagree": 0}, "on_each_pair's_order": {"agree": 3, "disagree": 0}}, "r²SCAN against r²SCAN+rVV10": {"on_each_member's_sign": {"agree": 3, "disagree": 0}, "on_each_pair's_order": {"agree": 3, "disagree": 0}, "mean_difference": -0.15, "mean_absolute_difference_as_percent_of_the_mean_size": 2.1, "mean_absolute_difference_in_changes_between_members_as_percent_of_their_mean_size": 1.5}, "PBEsol against r²SCAN+rVV10": {"on_each_member's_sign": {"agree": 3, "disagree": 0}, "on_each_pair's_order": {"agree": 3, "disagree": 0}, "mean_difference": 1.3, "mean_absolute_difference_as_percent_of_the_mean_size": 18.2, "mean_absolute_difference_in_changes_between_members_as_percent_of_their_mean_size": 29.1}, "LDA against r²SCAN+rVV10": {"on_each_member's_sign": {"agree": 3, "disagree": 0}, "on_each_pair's_order": {"agree": 3, "disagree": 0}, "mean_difference": 1.2, "mean_absolute_difference_as_percent_of_the_mean_size": 16.8, "mean_absolute_difference_in_changes_between_members_as_percent_of_their_mean_size": 27.6}, "HSE06 against r²SCAN+rVV10": {"on_each_member's_sign": {"agree": 3, "disagree": 0}, "on_each_pair's_order": {"agree": 3, "disagree": 0}, "mean_difference": 0.24, "mean_absolute_difference_as_percent_of_the_mean_size": 4.3, "mean_absolute_difference_in_changes_between_members_as_percent_of_their_mean_size": 6.9}}}, {"quantity": "the wurtzite phase's thickness coupling kt², in %", "methods_and_checks": [{"for": ["AlN", "Al0.75Sc0.25N"], "about": "DFT, for one domain at 0 K, from structures that the learned potential PET-MAD proposed. Each functional has its own relaxations. Against measurements, the coupling of stress-free cells in r²SCAN+rVV10 had errors of −4 to +94% (7 values) in AlN and its alloys."}, {"for": ["GaN"], "about": "DFT, for one domain at 0 K, from structures that the learned potential PET-MAD proposed. Each functional has its own relaxations. This quantity wasn't checked against measurements in GaN."}], "members": [{"member": "AlN", "r²SCAN+rVV10": 11.7, "r²SCAN": 11.4, "PBEsol": 13.0, "LDA": 13.2, "HSE06": 12.3}, {"member": "GaN", "r²SCAN+rVV10": 2.4, "r²SCAN": 2.1, "PBEsol": 2.2, "LDA": 2.5, "HSE06": 2.3}, {"member": "Al0.75Sc0.25N", "r²SCAN+rVV10": 19.8, "r²SCAN": 19.2, "PBEsol": 23.3, "LDA": 24.1, "HSE06": 21.0}], "agreement": {"margin": 0.15, "all methods": {"on_each_member's_sign": {"agree": 3, "disagree": 0}, "on_each_pair's_order": {"agree": 3, "disagree": 0}}, "r²SCAN against r²SCAN+rVV10": {"on_each_member's_sign": {"agree": 3, "disagree": 0}, "on_each_pair's_order": {"agree": 3, "disagree": 0}, "mean_difference": -0.4, "mean_absolute_difference_as_percent_of_the_mean_size": 3.5, "mean_absolute_difference_in_changes_between_members_as_percent_of_their_mean_size": 1.7}, "PBEsol against r²SCAN+rVV10": {"on_each_member's_sign": {"agree": 3, "disagree": 0}, "on_each_pair's_order": {"agree": 3, "disagree": 0}, "mean_difference": 1.53, "mean_absolute_difference_as_percent_of_the_mean_size": 14.7, "mean_absolute_difference_in_changes_between_members_as_percent_of_their_mean_size": 21.3}, "LDA against r²SCAN+rVV10": {"on_each_member's_sign": {"agree": 3, "disagree": 0}, "on_each_pair's_order": {"agree": 3, "disagree": 0}, "mean_difference": 1.97, "mean_absolute_difference_as_percent_of_the_mean_size": 17.4, "mean_absolute_difference_in_changes_between_members_as_percent_of_their_mean_size": 24.1}, "HSE06 against r²SCAN+rVV10": {"on_each_member's_sign": {"agree": 3, "disagree": 0}, "on_each_pair's_order": {"agree": 3, "disagree": 0}, "mean_difference": 0.567, "mean_absolute_difference_as_percent_of_the_mean_size": 5.6, "mean_absolute_difference_in_changes_between_members_as_percent_of_their_mean_size": 7.5}}}, {"quantity": "the wurtzite phase's C33, in GPa", "methods_and_checks": [{"for": ["AlN", "Al0.75Sc0.25N"], "about": "DFT, for one domain at 0 K, from structures that the learned potential PET-MAD proposed. Each functional has its own relaxations. Against measurements, the stiffness of stress-free cells in r²SCAN+rVV10 had errors of −16 to +14% (19 values) in AlN and its alloys."}, {"for": ["GaN"], "about": "DFT, for one domain at 0 K, from structures that the learned potential PET-MAD proposed. Each functional has its own relaxations. Against measurements, the stiffness of stress-free cells in r²SCAN+rVV10 had errors of −2 to +5% (5 values) in GaN."}], "members": [{"member": "AlN", "r²SCAN+rVV10": 319.0, "r²SCAN": 318.0, "PBEsol": 290.0, "LDA": 305.0, "HSE06": 314.0}, {"member": "GaN", "r²SCAN+rVV10": 348.0, "r²SCAN": 345.0, "PBEsol": 328.0, "LDA": 350.0, "HSE06": 347.0}, {"member": "Al0.75Sc0.25N", "r²SCAN+rVV10": 220.0, "r²SCAN": 219.0, "PBEsol": 193.0, "LDA": 201.0, "HSE06": 215.0}], "agreement": {"margin": 1.5, "all methods": {"on_each_member's_sign": {"agree": 3, "disagree": 0}, "on_each_pair's_order": {"agree": 3, "disagree": 0}}, "r²SCAN against r²SCAN+rVV10": {"on_each_member's_sign": {"agree": 3, "disagree": 0}, "on_each_pair's_order": {"agree": 3, "disagree": 0}, "mean_difference": -1.67, "mean_absolute_difference_as_percent_of_the_mean_size": 0.6, "mean_absolute_difference_in_changes_between_members_as_percent_of_their_mean_size": 1.6}, "PBEsol against r²SCAN+rVV10": {"on_each_member's_sign": {"agree": 3, "disagree": 0}, "on_each_pair's_order": {"agree": 3, "disagree": 0}, "mean_difference": -25.3, "mean_absolute_difference_as_percent_of_the_mean_size": 8.6, "mean_absolute_difference_in_changes_between_members_as_percent_of_their_mean_size": 7.0}, "LDA against r²SCAN+rVV10": {"on_each_member's_sign": {"agree": 3, "disagree": 0}, "on_each_pair's_order": {"agree": 3, "disagree": 0}, "mean_difference": -10.3, "mean_absolute_difference_as_percent_of_the_mean_size": 3.9, "mean_absolute_difference_in_changes_between_members_as_percent_of_their_mean_size": 16.4}, "HSE06 against r²SCAN+rVV10": {"on_each_member's_sign": {"agree": 3, "disagree": 0}, "on_each_pair's_order": {"agree": 3, "disagree": 0}, "mean_difference": -3.67, "mean_absolute_difference_as_percent_of_the_mean_size": 1.2, "mean_absolute_difference_in_changes_between_members_as_percent_of_their_mean_size": 3.1}}}]}